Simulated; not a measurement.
{"step": "Ni(CH2CHCH)* → Ni* + CH2CHCH*", "face": "NiAl(100)", "about": "Part of a network of reactions for the thermal atomic layer deposition of NiAl on itself. The slab was cut from the crystal at rev-vdW-DF2's lattice (a = 2.881 Å), and is 8.6 Å thick, with its lowest 57% of atoms held and Al outermost. In rev-vdW-DF2 its surface energy is 26% above that of the lowest face that was tried, (110), at chemical potentials midway between those of the film's equilibria with its two neighbouring solids. In rev-vdW-DF2's tests of this slab with Cl, CO and an adatom, a finer k-mesh than the energies' moved an energy of adsorption by up to 0.02 eV (1.4%), a wider cell (where the site was the same) by 0.007 eV (0.4%), and more held layers by 0.03 eV (1.9%), where the percentages are of those energies' mean size.", "method": "Plane-wave PAW DFT in our DFT code. rev-vdW-DF2 made the structures and vibrations, from starts that learned potentials proposed, and r²SCAN+rVV10, optB88-vdW and RPBE are single points on those structures. optB88-vdW is close kin to rev-vdW-DF2, so their agreement shows little, and RPBE has no dispersion, so it binds large fragments too weakly. A star marks what is adsorbed. Each fragment is alone in its cell on a clean face, where a film that grows is crowded and rough. Energies are electronic, with no zero-point energy unless they say so. The slab is Al48Ni36, with its lowest 48 atoms held, in a cell of 1.00 nm² by 25 Å, with a dipole correction. Its k-mesh is 2×2 shifted for structures and 3×3 shifted for energies, which are extrapolated from a Gaussian smearing of 0.2 eV. Each energy had a search for lower electronic states. rev-vdW-DF2's also tested for a magnet, and the other methods have spin only where it found one. Wavenumbers are with the slab held still, so by the reduced mass the stretch of a bond to one of its atoms is too low, by up to about half where that atom is much the lighter. Reactants and products are each at their lowest found, and apart, from runs that aren't among those timed here. Atoms count as bonded within 1.22 times the sum of their covalent radii plus 0.1 Å, and hollows of different stacking aren't told apart.", "search": "The learned potential PET-MAD began 32 scans, and refined the lowest, which it also tried at 24 other places. Another learned potential climbed from 32 copies of the lowest tops. DFT tried 3 of the lowest paths, and a lower one may exist. Moves between sites and conformers are taken to be faster than the step. One calculator jumped between all these structures, which is the likely cause of any warning on its trajectory's energy.", "known_errors": ["Against 15 barriers of small molecules on Ru, Rh, Ir and NiAl, derived from measurements (three are those of functionals that match molecular beams, one of them RPBE), the mean absolute error was 0.41 eV (46% of the mean size) in rev-vdW-DF2, 0.50 (55%) in r²SCAN+rVV10, 0.35 (39%) in optB88-vdW and 0.16 (18%) in RPBE. On average rev-vdW-DF2 put the 7 from the gas 0.56 eV (77%) too low, the 5 splittings on the surface 0.29 eV (31%) too low and the 3 recombinations 0.28 eV (22%) too high. In rev-vdW-DF2, 29 differences between them of over 0.2 eV (0.87 on average) were 58% off, and 86% had the right sign. So rev-vdW-DF2 missed our pass mark (0.2 eV and 25%, with differences under 50% off and 85% right in sign). RPBE met it. Trends between faces are barely tested. No measured case had a halogen, a precursor or a large ligand, or was on Mo or a silicide.", "In all 26 whole reactions that were checked against tabulated enthalpies (of metal halides, carbonyls and RuO₄), all four methods put the way from the gaseous precursor to the film too far uphill, by a mean 1.6 to 1.9 eV a molecule (47% to 57% of the mean size). Their spread doesn't show this error, and how it's shared among the steps is unknown.", "A random 162 steps were searched again on PET-MAD alone, about three times as hard and from another seed. In rev-vdW-DF2 its top was over 0.1 eV lower (about 14% of a typical barrier) in 24, and that much higher in 11. Only 10 of the lower ones were converged saddles that lead to the products, and those were at most 0.5 eV lower.", "As a test of the program alone, VASP made r²SCAN+rVV10 single points on the same structures for 1099 steps of smaller fragments without spin. Its barriers differed from our DFT code's by a mean 0.004 eV (0.6% of their mean size), and by at most 0.03."], "outcome": "The top is a saddle that was converged on DFT's forces, with a negative curvature along its mode. DFT relaxations from its two sides gave the structures before and after it. Those could stop at 0.05 eV/Å, so either may be a shelf and no true minimum.", "top_above_the_reactants_eV": {"rev-vdW-DF2": 0.45, "r²SCAN+rVV10": 0.66, "optB88-vdW": 0.37, "RPBE": 0.5, "range": "0.29 eV, 59% of their mean size (0.29 eV without RPBE)"}, "reaction_energy_eV": {"rev-vdW-DF2": -0.01, "r²SCAN+rVV10": 0.32, "optB88-vdW": -0.15, "RPBE": -0.01, "range": "0.47 eV, 384% of their mean size (0.47 eV without RPBE)", "signs": "differ"}, "rates": {"about": "By transition-state theory, at kT/h over the highest in free energy of the top and the two sides, with no tunnelling, diffusion or count of equivalent paths. Where two fragments meet, a constant is per site, and is to be multiplied by both coverages. The adsorbate's atoms vibrate harmonically on a rigid slab, with imaginary modes and those under 50 cm⁻¹ raised to that, which understates the entropy of what is loosely bound.", "°C": [200, 300, 400], "forward": {"rev-vdW-DF2_zero_point_change_to_the_top_eV": -0.06, "rev-vdW-DF2_prefactor_over_the_top_at_300_°C_per_s": "6.4e+12", "log10_rate_constant_per_s": {"rev-vdW-DF2": [8.5, 9.3, 9.9], "r²SCAN+rVV10": [6.3, 7.5, 8.3], "optB88-vdW": [9.4, 10.0, 10.5], "RPBE": [8.0, 8.9, 9.5], "range": [3.1, 2.5, 2.2], "range_without_RPBE": [3.1, 2.5, 2.2]}}, "backward": {"rev-vdW-DF2_zero_point_change_to_the_top_eV": -0.01, "rev-vdW-DF2_prefactor_over_the_top_at_300_°C_per_s": "1.2e+13", "log10_rate_constant_per_s": {"rev-vdW-DF2": [8.2, 9.1, 9.7], "r²SCAN+rVV10": [9.6, 10.2, 10.7], "optB88-vdW": [7.6, 8.6, 9.3], "RPBE": [7.8, 8.7, 9.4], "range": [2.0, 1.6, 1.4], "range_without_RPBE": [2.0, 1.6, 1.4]}}}, "in_rev-vdW-DF2": {"apart": {"Ni(CH2CHCH)*": "Ni to 4 Al and 1 Ni; C to 1 Al (×2)", "Ni*": "Ni to 4 Al", "CH2CHCH*": "C to 2 Al; C to 1 Al (×2)"}, "along_the_path": {"before": {"eV_against_the_top_on_the_structures_mesh": -0.2, "parting_Ni1–C4_Å": 2.08, "bonded": "Ni to 4 Al and 1 Ni; C to 2 Al; C to 1 Al (×2)"}, "top": {"eV_against_the_top_on_the_structures_mesh": 0.0, "parting_Ni1–C4_Å": 2.71, "bonded": "Ni to 4 Al and 1 Ni; C to 2 Al; C to 1 Al"}, "after": {"eV_against_the_top_on_the_structures_mesh": -0.05, "parting_Ni1–C4_Å": 3.37, "bonded": "Ni to 4 Al and 1 Ni; C to 2 Al; C to 1 Al"}}, "at_the_top": {"bonds_to_the_slab_Å": {"Ni1–Al(s)": [2.31, 2.37, 2.39, 2.42], "Ni1–Ni(s)": [2.75], "C2–Al(s)": [2.04, 2.2], "C6–Al(s)": [2.07]}, "own_bonds_Å": {"C2–H3": 1.1, "C2–C4": 1.41, "C4–H5": 1.1, "C4–C6": 1.48, "C6–H7": 1.11, "C6–H8": 1.1}, "bader_charge_e": -3.2, "bader_charges_e": {"Ni1": -1.56, "C2": -1.02, "H3": 0.02, "C4": -0.09, "H5": 0.02, "C6": -0.59, "H7": 0.02, "H8": 0.0}, "work_function_eV": {"clean": 4.22, "with_it": 4.12}, "d_band_centre_of_the_bonded_atoms_when_clean_eV": -1.98, "largest_move_of_a_slab_atom_Å": 0.18, "wavenumbers_cm-1": "37i 137 162 163 183 203 316 398 427 527 594 653 792 925 976 1053 1137 1213 1346 1376 2861 2923 2958 2992", "structure_Å": "Ni1 0.00 0.00 1.25; C2 -1.54 2.58 1.65; H3 -0.73 3.07 2.23; C4 -2.08 1.42 2.25; H5 -1.54 0.94 3.09; C6 -3.49 1.04 2.05; H7 -4.12 1.85 2.48; H8 -3.76 0.09 2.53; Ni(s) 0.17 -0.04 -1.50; Al(s) -0.28 1.96 -0.05; Al(s) 2.12 0.36 0.14; Al(s) -1.82 -0.54 -0.07; Al(s) 0.56 -2.01 0.08; Al(s) -2.50 3.51 0.10; Al(s) -4.15 1.10 0.09"}}, "run_times": ["a search for a fragment's poses with the learned potential PET-MAD (92 atoms): 344 s on 16 vCPUs (AMD EPYC).", "a search for a step's saddles with the learned potential PET-MAD (92 atoms): 2,101 s on 16 vCPUs (Intel Xeon).", "rev-vdW-DF2 search for a saddle and its ends in our DFT code, with the learned potential PET-MAD choosing the steps (92 atoms): 757 s on 16 vCPUs (Intel Xeon).", "rev-vdW-DF2 relaxation of a slab in our DFT code (84 atoms): 53 s on 16 vCPUs (Intel Xeon).", "rev-vdW-DF2 single point on a slab in our DFT code, with a search for lower electronic states, 3 runs (84 to 92 atoms): 25 to 516 s each on 16 vCPUs (AMD EPYC, Intel Xeon).", "r²SCAN+rVV10 single point on a slab in our DFT code, with a search for lower electronic states, 2 runs (84 to 92 atoms): 117 to 214 s each on 16 vCPUs (AMD EPYC, Intel Xeon).", "optB88-vdW single point on a slab in our DFT code, with a search for lower electronic states, 2 runs (84 to 92 atoms): 37 to 58 s each on 16 vCPUs (AMD EPYC, Intel Xeon).", "RPBE single point on a slab in our DFT code, with a search for lower electronic states, 2 runs (84 to 92 atoms): 31 to 58 s each on 16 vCPUs (AMD EPYC, Intel Xeon).", "searches for saddles and their ends with a learned potential, and not DFT (92 atoms): 17 s on one shared H100.", "rev-vdW-DF2 force constants of an adsorbate by finite differences in our DFT code, 2 runs (92 atoms): 280 to 1,069 s each on 16 vCPUs (AMD EPYC, Intel Xeon)."]}